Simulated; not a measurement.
{"property": "adsorption energy beyond DFT", "adsorbate": "HCl", "adsorbate_name": "hydrogen chloride", "adsorbate_formula": "HCl", "surface": "Ru(0001), with a full layer of H in fcc hollows", "series": ["Adsorption of the hydrides of Si, P, S and Cl on Ru(0001), with a full layer of H in fcc hollows, changing the element", "Adsorption of the hydrogen halides on Ru(0001), with a full layer of H in fcc hollows, changing the halogen", "Adsorption of chlorinating gases on Ru(0001), with a full layer of H in fcc hollows, changing the gas", "Adsorption of HCl on Ru(0001), changing how the surface is ended"], "definition": "The energy of the slab with one adsorbate, less those of the relaxed clean slab and the free adsorbate, so that a negative one means binding. It has no zero-point, thermal or spin–orbit term.", "slab": "The slab was cut from the bulk crystal, with 4 atomic layers. The lowest 2 are held at the bulk's places. Its cell has 64 Ru and 16 H, and one adsorbate on one side, which is 0.99 per nm².", "structures": "A value beyond DFT is from single points on r²SCAN+rVV10's lattice and structures, and not at its own minimum. The structure with the adsorbate is the lowest found in which it stays whole, from poses that learned potentials proposed. No atom of it is within bonding distance of the surface, and it has no ordinary hydrogen bond.", "methods": {"RPA": "Exact exchange and the RPA's correlation on PBEsol's orbitals, with PAW, cutoffs of 570 eV for the orbitals and 200 eV for the response, and the DFT code's own corrections for that cutoff and for the mesh. It takes the whole slab, without spin, in a cell 24 Å high, with a shifted 2×2 mesh, and the free adsorbate in a box. The slab has Fermi–Dirac smearing of 0.1 eV.", "the functionals": "Plane-wave PAW DFT, with a dipole correction and Gaussian smearing of 0.2 eV, extrapolated to none. r²SCAN+rVV10 relaxed the slabs at a cutoff of 570 eV with a shifted 2×2 mesh, and their energies are single points with a shifted 3×3 mesh. rev-vdW-DF2 and vdW-DF2 each relaxed the lowest structure and its references again, with no search of its own (so a looser form may be lower in it) and with the slab scaled to its own lattice, at 510 eV (570 for vdW-DF2). The free adsorbate is in a box, at Γ with 0.01 eV of smearing. The DFT code's cutoffs are the middle of a smooth edge, and its single points have its search for lower electronic states. The slab's runs have no spin."}, "known_errors": {"beyond DFT": "This sort of face and adsorbate is unchecked against measurements. Against 16 measured energies of NH₃ and small organic molecules on Cu, Ag, Au and Pt, RPA erred by 0.12 eV (18%) on average, and missed our marks for changes between like cases; r²SCAN+rVV10 erred by 0.22 eV (31%) in the same cases. In tests of convergence alone, a finer mesh or a higher response cutoff moved the RPA by 0.01 eV (1%) on average.", "the functionals": "This sort of face wasn't checked against measurements. On others r²SCAN+rVV10 mostly bound small adsorbates too strongly, with mean errors of 23% for atoms, radicals and CO on bare metals, 31% for other molecules there and 41% on bare conducting compounds. Against the RPA on its own structures, on Cu, Ru, Mo and TiN, r²SCAN+rVV10 bound molecules more strongly by 0.42 eV on average (44%, in 38 cases), and atoms and radicals by 0.45 eV (12%, in 17). rev-vdW-DF2 did so by 21% and 13%. In 70 random cases, two searches that were at least as thorough as this one differed by over 0.05 eV in five (by up to 1.2 eV, or about 50%), and in a sixth only one of them found a minimum with the molecule whole. So a lower structure is missed in a few per cent or more. In 25 cases, 1.3 to 2 times the area moved the energy by 0.02 eV on average (1%), and 0.19 at most. On ten metallic faces two more held layers moved CO's and O's energies by 0.06 eV on average (2%), and by 0.13 at most."}, "adsorption_energy_eV": {"RPA": -0.1, "r²SCAN+rVV10": -0.18, "rev-vdW-DF2": -0.16, "vdW-DF2": -0.15}, "agreement": "All the methods agree on the sign.", "structure": {"about": "In Å, from the slab's nearest atom, with z along the outward normal.", "cell_ang": [[10.788, 0.0, 0.0], [-5.394, 9.343, 0.0], [0.0, 0.0, 24.0]], "adsorbate": ["Cl 1.40 -0.80 2.99", "H 1.18 -0.81 1.72"], "nearest_atoms_of_the_slab": ["H 0.00 0.00 0.00", "H 1.35 -2.34 0.00", "H 2.71 0.01 0.00", "Ru 0.00 -1.56 -1.03", "Ru 1.35 0.78 -1.03", "Ru 2.70 -1.56 -1.03", "H -1.34 -2.33 0.01", "H 1.36 2.33 0.01", "H 4.05 -2.33 0.01", "Ru -1.35 0.78 -1.03"]}, "run_times": ["the RPA on PBEsol's orbitals, in the DFT code, 3 runs (2 to 82 atoms): 21 to 190 s each on one H200."]}